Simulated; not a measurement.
{"film": "amorphous In–Ga–Zn oxide (In:Ga:Zn = 1:3:6)", "defect": "none", "method": "Plane-wave PAW DFT in VASP 6.6.1, with the potentials In_d, Ga_d_GW, Zn, O and H, at 450 eV, in a periodic amorphous cell of about 72 metal atoms, made self-consistent at the one k-point (¼, ¼, ¼). Each run begins with a rough one in PBEsol, which in a charged cell gives a BRMIX warning, as it starts from neutral atoms. Every run is a single point at a structure that r²SCAN relaxed in our DFT code, in a cell that a learned potential had quenched. r²SCAN and LAK are meta-GGAs, and HSE06 is a screened hybrid. A shift is a core electron's binding energy, as XPS sees it, less its element's mean in the perfect cell. An initial-state shift has no hole, and is that of the depth of r²SCAN's 1s level, for the metals too. A shift with the hole comes from the cost in total energy of taking an electron from one atom's O 1s, In 3d, Ga 2p or Zn 2p shell and out of the cell, while the valence electrons relax, without spin, and the atoms and the other core electrons are held. That cost less the 1s level's depth is set against its mean over eight O, or two atoms of that metal, drawn at random from the perfect cell, and the difference is added to the initial-state shift. So a cell's drawn atoms of one element have the same mean shift in every method, and the methods' agreement on the metals is partly by construction. The crystals were relaxed in r²SCAN in VASP, and then run likewise. In, Ga and Zn count as bonded to O within 2.65, 2.35 and 2.5 Å, and to H within 2.45, 2.2 and 2.25, and H to O within 1.3.", "film's_making": "The film is modelled by 8 cubic, periodic and stoichiometric cells of 154 atoms, with no surface and no hydrogen of their own. A learned potential cooled each from a melt, at 10 K/ps from 1,900 to 700 K, at no pressure. r²SCAN relaxed the cells to zero pressure, though a cube keeps a shear stress of about 1 GPa, and aged them: it put a vacancy (neutral, and +2) or a proton at each O, or a hydride beside each metal atom, relaxed, undid that and relaxed again, and kept any form that was over 0.04 eV lower with no O–O or metal–metal bond. A wider search can still find lower ones. A sputtered or ALD film isn't made so, and its structure may differ.", "known_errors": "An initial-state shift can have the wrong sign beside a defect: in our first 450 or so defects, r²SCAN's hole added 0.4 to 1.0 eV at a hydroxyl, and took 0.3 to 1.0 eV from a metal with trapped electrons, 0.2 ± 0.1 from a hydride's metal and 0.1 ± 0.2 from an O beside a vacancy. Beside a charged defect that was alone, with no free carriers, the shifts would be roughly 0.2 eV higher for each positive charge and lower for each negative one, which can be 100% of them, and that isn't added. The few drawn atoms leave the zero of the shifts with a hole unsure by about 0.04 eV, or 8% of a shift of 0.5 eV. In five defects' cells, a cutoff of 600 eV or four k-points moved r²SCAN's shifts by at most 0.01 eV, or 2% of their mean size. Between gases, such shifts were within about 5% of those of PySCF with all electrons, though each metal had only two or three gases. No larger cell was tried, and no second code has repeated a film.", "lab_check": "Against hydroxyls' measured O 1s shifts in eight crystalline hydroxides and oxyhydroxides, r²SCAN's were 14% (0.16 eV) off on average, mostly too small, which passes our bar of 25%. LAK's and HSE06's were 12% off. In amorphous InGaZnO₄, ZnGa₂O₄ and ZnAl₂O₄, seven separations of O 1s from a metal's line, less the same in that metal's own oxide, were 92% (0.23 eV) off in r²SCAN, which misses that bar, though the sources themselves scatter by 0.1 to 0.3 eV. The shifts of metal–metal bonds in GaSe and InSe had the right sign and were 33% too small, but are too few for a test. No shift at a vacancy or a hydride was checked.", "series": "XPS shifts: perfect cells of amorphous In–Ga–Zn oxide (In:Ga:Zn = 1:3:6)", "cell": {"name": "cell 5", "atoms": "In7 Ga21 Zn42 O84", "side_Å": 12.36, "film's_density_g/cm³": 5.44}, "atoms": [{"line": "In 3d of atom 1", "neighbours": "O at 2.05, 2.07, 2.14, 2.24, 2.33 and 2.60 Å; nearest metal Zn at 2.98 Å", "initial-state_shift_in_r²SCAN_eV": 0.45, "shift_with_the_hole_eV": {"r²SCAN": 0.41, "LAK": 0.43, "HSE06": 0.41}}, {"line": "In 3d of atom 3", "neighbours": "O at 2.06, 2.08, 2.11, 2.12 and 2.23 Å; nearest metal Zn at 3.19 Å", "initial-state_shift_in_r²SCAN_eV": -0.05, "shift_with_the_hole_eV": {"r²SCAN": -0.01, "LAK": -0.02, "HSE06": -0.01}}, {"line": "Ga 2p of atom 18", "neighbours": "O at 1.81, 1.83, 1.86 and 1.91 Å; nearest metal Zn at 2.88 Å", "initial-state_shift_in_r²SCAN_eV": 0.19, "shift_with_the_hole_eV": {"r²SCAN": 0.19, "LAK": 0.19, "HSE06": 0.19}}, {"line": "Ga 2p of atom 25", "neighbours": "O at 1.83, 1.85, 1.90 and 1.91 Å; nearest metal Zn at 2.93 Å", "initial-state_shift_in_r²SCAN_eV": 0.08, "shift_with_the_hole_eV": {"r²SCAN": 0.08, "LAK": 0.08, "HSE06": 0.08}}, {"line": "Zn 2p of atom 58", "neighbours": "O at 1.87, 1.90, 1.97 and 2.29 Å; nearest metal Ga at 2.91 Å", "initial-state_shift_in_r²SCAN_eV": 0.48, "shift_with_the_hole_eV": {"r²SCAN": 0.47, "LAK": 0.46, "HSE06": 0.48}}, {"line": "Zn 2p of atom 63", "neighbours": "O at 1.90, 1.92, 1.99 and 2.08 Å; nearest metal Zn at 2.83 Å", "initial-state_shift_in_r²SCAN_eV": -0.05, "shift_with_the_hole_eV": {"r²SCAN": -0.04, "LAK": -0.03, "HSE06": -0.05}}, {"line": "O 1s of atom 82", "neighbours_(and_how_many_O_each_metal_has)": "Zn at 1.97 Å (4 O), Ga at 2.02 Å (5 O), Zn at 2.10 Å (5 O), In at 2.16 Å (6 O)", "initial-state_shift_in_r²SCAN_eV": -0.34, "shift_with_the_hole_eV": {"r²SCAN": -0.48, "LAK": -0.49, "HSE06": -0.5}}, {"line": "O 1s of atom 98", "neighbours_(and_how_many_O_each_metal_has)": "Ga at 1.83 Å (4 O), Ga at 1.89 Å (4 O), In at 2.25 Å (6 O)", "initial-state_shift_in_r²SCAN_eV": 0.23, "shift_with_the_hole_eV": {"r²SCAN": 0.36, "LAK": 0.39, "HSE06": 0.38}}, {"line": "O 1s of atom 108", "neighbours_(and_how_many_O_each_metal_has)": "Ga at 1.89 Å (4 O), Zn at 1.93 Å (4 O), In at 2.07 Å (6 O)", "initial-state_shift_in_r²SCAN_eV": 0.11, "shift_with_the_hole_eV": {"r²SCAN": 0.12, "LAK": 0.12, "HSE06": 0.13}}, {"line": "O 1s of atom 112", "neighbours_(and_how_many_O_each_metal_has)": "Ga at 1.86 Å (4 O), Ga at 1.88 Å (4 O), Zn at 1.90 Å (4 O)", "initial-state_shift_in_r²SCAN_eV": 0.47, "shift_with_the_hole_eV": {"r²SCAN": 0.67, "LAK": 0.68, "HSE06": 0.69}}, {"line": "O 1s of atom 136", "neighbours_(and_how_many_O_each_metal_has)": "Zn at 1.96 Å (4 O), Zn at 2.00 Å (4 O), Zn at 2.05 Å (4 O), Zn at 2.19 Å (4 O), In at 2.60 Å (6 O)", "initial-state_shift_in_r²SCAN_eV": 0.4, "shift_with_the_hole_eV": {"r²SCAN": 0.14, "LAK": 0.12, "HSE06": 0.13}}, {"line": "O 1s of atom 144", "neighbours_(and_how_many_O_each_metal_has)": "Zn at 1.89 Å (3 O), Zn at 1.99 Å (5 O), Zn at 2.00 Å (4 O), In at 2.23 Å (5 O)", "initial-state_shift_in_r²SCAN_eV": 0.11, "shift_with_the_hole_eV": {"r²SCAN": -0.01, "LAK": -0.03, "HSE06": -0.02}}, {"line": "O 1s of atom 149", "neighbours_(and_how_many_O_each_metal_has)": "Ga at 1.92 Å (5 O), Zn at 1.97 Å (5 O), Zn at 1.98 Å (4 O), Zn at 2.08 Å (4 O)", "initial-state_shift_in_r²SCAN_eV": -0.11, "shift_with_the_hole_eV": {"r²SCAN": -0.1, "LAK": -0.12, "HSE06": -0.12}}, {"line": "O 1s of atom 152", "neighbours_(and_how_many_O_each_metal_has)": "Ga at 1.84 Å (4 O), Ga at 1.89 Å (4 O), Zn at 2.01 Å (5 O)", "initial-state_shift_in_r²SCAN_eV": 0.18, "shift_with_the_hole_eV": {"r²SCAN": 0.33, "LAK": 0.37, "HSE06": 0.35}}], "initial-state_shifts_of_all_its_atoms_in_r²SCAN_eV": {"In": {"atoms": 7, "standard_deviation": 0.28, "least": -0.44, "most": 0.45, "mean_by_neighbours,_where_three_or_more_have_them": {"the 3 with 5 O": -0.09, "the 4 with 6 O": 0.07}}, "Ga": {"atoms": 21, "standard_deviation": 0.2, "least": -0.45, "most": 0.42, "mean_by_neighbours,_where_three_or_more_have_them": {"the 15 with 4 O": 0.06, "the 6 with 5 O": -0.15}}, "Zn": {"atoms": 42, "standard_deviation": 0.24, "least": -0.5, "most": 0.69, "mean_by_neighbours,_where_three_or_more_have_them": {"the 32 with 4 O": 0.02, "the 9 with 5 O": -0.09}}, "O": {"atoms": 84, "standard_deviation": 0.36, "least": -0.82, "most": 1.12, "mean_by_neighbours,_where_three_or_more_have_them": {"the 15 with Ga2Zn": 0.03, "the 3 with Ga2Zn2": 0.7, "the 7 with GaZn2": -0.31, "the 14 with GaZn3": 0.23, "the 3 with In2Zn2": -0.33, "the 3 with InGa2Zn": 0.07, "the 5 with InGaZn": -0.15, "the 11 with InGaZn2": -0.04, "the 8 with InZn3": -0.22, "the 8 with Zn4": -0.13}}}, "mean_binding_energy_of_O_1s_less_a_metal_line's,_less_the_same_in_its_crystalline_oxide_eV": {"In 3d, against In₂O₃": {"r²SCAN": 0.25, "LAK": 0.24, "HSE06": 0.19}, "Ga 2p, against β-Ga₂O₃": {"r²SCAN": -0.28, "LAK": -0.27, "HSE06": -0.3}, "Zn 2p, against ZnO": {"r²SCAN": -0.3, "LAK": -0.27, "HSE06": -0.28}}, "mean_seconds_for_one_hole_on_16_vCPUs,_with_the_last_two_starting_from_r²SCAN's_orbitals": {"the start in PBEsol": 195, "r²SCAN": 246, "LAK": 337, "HSE06": 2302}, "run_times": ["r²SCAN ground state, with core levels and field gradients, in VASP (154 atoms): 549 s on 16 vCPUs (AMD EPYC).", "single points with a core hole in r²SCAN, then LAK, then HSE06, in VASP, 14 runs (154 atoms): 1,920 to 4,091 s each on 16 vCPUs (AMD EPYC, Intel Xeon).", "LAK ground state, with core levels and field gradients, in VASP (154 atoms): 423 s on 16 vCPUs (AMD EPYC).", "HSE06 ground state, with core levels and field gradients, in VASP (154 atoms): 2,607 s on 16 vCPUs (AMD EPYC)."]}